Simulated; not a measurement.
{"formula": "HfS2", "space_group": "P-3m1", "property": "a dopant's or impurity's charge states, levels and formation energy", "of": {"defect": "Cd on Hf's site"}, "series": ["Guests on Hf's site in HfS2 (P-3m1)", "Cd on Hf's site in different crystals"], "results": {"r²SCAN+rVV10": {"method": {"name": "r²SCAN+rVV10 supercell at one k-point, searched from several starting structures in PBEsol, corrected for its size, and set against HSE06's band edges, with the energies of the states that are stable or nearly so from a larger supercell of 108 atoms at four k-points", "program": "VASP 6.6.1 for the supercells and the alignment of the band edges, and our DFT code for the host's permittivities, gap in HSE06 and competing phases, with our own scripts for the search, the relaxations and the size correction", "known_error": "As it's run here, against 16 measured levels of s and p elements on a site (12 in Si or Ge), this method was 0.09 eV off on average, or 7% of the gap (34% at worst), where guessing mid-gap is 31% off. That passed our mark. It gave no value for 2 more. The tests of the method as it's run here weren't blind: the calculation, and our rules for which values count, were refined after results on those cases had been seen, though nothing was fitted to them. Formation energies were checked only for 8 interstitial 3d metals in Si, and were 0.43 eV (16%) from measured ones on average, and mostly too low.", "formation_energies": "They are VASP's, all lowered by 0.13 eV, which is our DFT code's difference from it on single points at a charge of −2, each with its own elements. That is because VASP's PAW files here are lighter."}, "values": {"host_band_gap_in_HSE06_eV": 1.85, "stable_charges": null, "transition_levels": [{"charges": "0/-1", "above_valence_band_eV": null, "below_conduction_band_eV": null}, {"charges": "-1/-2", "above_valence_band_eV": null, "below_conduction_band_eV": null}], "formation_energy_with_fermi_level_at_valence_band_top_eV": {"0": null, "-1": null, "-2": 3.23}, "formation_energy_with_fermi_level_in_mid_gap_eV": null, "growth_for_these_energies": {"favours_the_defect": "most", "chemical_potentials_from_elements_at_0_K_eV": {"Cd": -1.42, "Hf": -5.1}, "in_equilibrium_with": ["solid CdS from the Materials Project", "solid HfS₃ from the Materials Project"]}, "unpaired_electrons": {"-1": 1, "-2": 0}}, "bader_charges": {"method": "Bader's partition of r²SCAN+rVV10's density in our DFT code, on VASP's structures and spins, in units of e. They are usually much smaller than formal charges.", "by_the_cell's_charge": {"−1": {"guest": 0.98, "atom_that_it_replaces": 2.25, "nearest_neighbours": [{"element": "S", "count": 6, "mean_charge": -1.02, "in_the_perfect_crystal": -1.12}]}, "−2": {"guest": 0.99, "atom_that_it_replaces": 2.25, "nearest_neighbours": [{"element": "S", "count": 6, "mean_charge": -1.1, "in_the_perfect_crystal": -1.12}]}}}, "second_code": {"method": "Our DFT code repeated the stable states in r²SCAN+rVV10 as single points on VASP's structures and spins, with its own PAW files and its own energies of the elements. It then searched each for a lower electronic state, with the spin free and the atoms held. The structures, the band edges, any change in a larger supercell and any hydrogen-like estimate are taken from the first calculation, so those aren't checked.", "search_by_charge": {"−1": "It found no state more than 0.05 eV lower.", "−2": "It found no state more than 0.05 eV lower."}}}, "HSE06": {"method": {"name": "HSE06 supercell at one k-point, with the atoms relaxed from where r²SCAN+rVV10 left them after a search in PBEsol, and corrected for its size, with r²SCAN+rVV10's changes of energy in a larger supercell of 108 atoms at four k-points", "program": "Our DFT code, after the semilocal runs in VASP 6.6.1, with our own scripts for the search, the relaxations and the size correction", "known_error": "As it's run here, against 18 measured levels of s and p elements on a site (13 in Si or Ge), this method was 0.08 eV off on average, or 9% of the gap (36% at worst), and mostly too high, where guessing mid-gap is 32% off. That passed our mark. The tests of the method as it's run here weren't blind: the calculation, and our rules for which values count, were refined after results on those cases had been seen, though nothing was fitted to them."}, "values": {"host_band_gap_eV": 1.86, "stable_charges": null, "transition_levels": [{"charges": "0/-2", "above_valence_band_eV": null, "below_conduction_band_eV": null}]}}, "DD-RSH-CAM": {"method": {"name": "DD-RSH-CAM supercell at one k-point, with the atoms relaxed from where r²SCAN+rVV10 left them after a search in PBEsol, and corrected for its size, with r²SCAN+rVV10's changes of energy in a larger supercell of 108 atoms at four k-points", "program": "Our DFT code, after the semilocal runs in VASP 6.6.1, with our own scripts for the search, the relaxations and the size correction", "known_error": "As it's run here, against 16 measured levels of s and p elements on a site (13 in Si or Ge), this method was 0.10 eV off on average, or 10% of the gap (42% at worst), and mostly too high, where guessing mid-gap is 31% off. That passed our mark. It gave no value for 2 more. The tests of the method as it's run here weren't blind: the calculation, and our rules for which values count, were refined after results on those cases had been seen, though nothing was fitted to them."}, "values": {"host_band_gap_eV": 2.07, "stable_charges": null, "transition_levels": [{"charges": "0/-2", "above_valence_band_eV": null, "below_conduction_band_eV": null}]}}}, "agreement": "No functional gave this defect settled charges or levels, so there are none to compare.", "explaining_quantities": {"about": "These are for the first supercell, and the charges that came out stable, except those whose energy is only an estimate. Each functional relaxes from the last one's structure, and stops once it's predicted to gain under 8 meV more (16 in r²SCAN, after its first step), so distances may be a few hundredths of an Å off its own minimum, or still the last one's. One k-point can split bonds that should be equal, by as much as 6% for a soft centre in a narrow gap, and so a splitting of that size doesn't show a real distortion. A guest's move off its site may be false too. Orbitals are Kohn–Sham ones at the supercell's one k-point, which misses the band edges, and count from that functional's own valence-band top with no correction for the cell's charge, so they aren't transition levels. The nearest atoms needn't all be bonded.", "host_band_edges_on_r²SCAN+rVV10's_structure_with_the_mean_potentials_aligned": {"r²SCAN+rVV10": {"valence_band_top_eV": 0.0, "conduction_band_bottom_eV": 1.35}, "HSE06": {"valence_band_top_eV": -0.3, "conduction_band_bottom_eV": 1.55}}, "host_static_permittivity_in_r²SCAN_principal_values": [5.4, 35.5, 35.5], "r²SCAN+rVV10": {"moments_and_shares": "within VASP's atomic spheres", "nearest_atoms_of_the_replaced_atom_Å": {"S": [2.54, 2.54, 2.54, 2.54, 2.54, 2.54]}, "by_charge": {"-1": {"is_settled": false, "nearest_atoms_Å": {"S": [2.63, 2.64, 2.67, 2.68, 2.69, 2.69]}, "guest_off_its_site_Å": 0.01, "largest_move_of_a_host_atom_Å": 0.16, "the_cell's_moment_μB": 1, "moment_on_the_guest_μB": 0.03, "highest_filled_orbital": {"eV": 0.05, "percent_on_the_guest": 5}, "lowest_empty_orbital": {"eV": 0.16, "percent_on_the_guest": 7}}, "-2": {"is_settled": false, "no_atom_moved_in_this_functional": true, "nearest_atoms_Å": {"S": [2.68, 2.68, 2.68, 2.69, 2.69, 2.69]}, "guest_off_its_site_Å": 0.01, "largest_move_of_a_host_atom_Å": 0.15, "the_cell's_moment_μB": 0, "highest_filled_orbital": {"eV": 0.35, "percent_on_the_guest": 6}, "lowest_empty_orbital": {"eV": 1.38, "percent_on_the_guest": 0}}}}, "HSE06": {"moments_and_shares": "Hirshfeld's and Voronoi's, in our DFT code", "nearest_atoms_of_the_replaced_atom_Å": {"S": [2.54, 2.54, 2.54, 2.54, 2.54, 2.54]}, "by_charge": {"0": {"is_settled": false, "nearest_atoms_Å": {"S": [2.47, 2.5, 2.59, 2.59, 2.7, 2.81], "Hf": [2.99]}, "guest_off_its_site_Å": 0.57, "largest_move_of_a_host_atom_Å": 0.71, "the_cell's_moment_μB": 0, "highest_filled_orbital": {"eV": -0.21, "percent_on_the_guest": 1}, "lowest_empty_orbital": {"eV": 2.12, "percent_on_the_guest": 0}}, "-2": {"is_settled": false, "nearest_atoms_Å": {"S": [2.67, 2.67, 2.67, 2.68, 2.68, 2.68]}, "guest_off_its_site_Å": 0.01, "largest_move_of_a_host_atom_Å": 0.14, "the_cell's_moment_μB": 0, "highest_filled_orbital": {"eV": 0.34, "percent_on_the_guest": 4}, "lowest_empty_orbital": {"eV": 1.9, "percent_on_the_guest": 0}}}}, "DD-RSH-CAM": {"moments_and_shares": "Hirshfeld's and Voronoi's, in our DFT code", "nearest_atoms_of_the_replaced_atom_Å": {"S": [2.54, 2.54, 2.54, 2.54, 2.54, 2.54]}, "by_charge": {"0": {"is_settled": false, "nearest_atoms_Å": {"S": [2.48, 2.5, 2.59, 2.59, 2.7, 2.81], "Hf": [2.99]}, "guest_off_its_site_Å": 0.56, "largest_move_of_a_host_atom_Å": 0.72, "the_cell's_moment_μB": 0, "highest_filled_orbital": {"eV": -0.21, "percent_on_the_guest": 1}, "lowest_empty_orbital": {"eV": 2.33, "percent_on_the_guest": 0}}, "-2": {"is_settled": false, "no_atom_moved_in_this_functional": true, "nearest_atoms_Å": {"S": [2.68, 2.69, 2.69, 2.69, 2.69, 2.7]}, "guest_off_its_site_Å": 0.01, "largest_move_of_a_host_atom_Å": 0.15, "the_cell's_moment_μB": 0, "highest_filled_orbital": {"eV": 0.33, "percent_on_the_guest": 3}, "lowest_empty_orbital": {"eV": 2.11, "percent_on_the_guest": 0}}}}}, "structure": {"host": {"relaxed_in": "r²SCAN+rVV10", "relaxed_by": "our DFT code", "cell": {"a": 3.63, "c": 5.88}, "sites": [["Hf", "1a", 0, 0, 0], ["S", "2d", "1/3", "2/3", 0.2446]], "starting_structure": "a calculated one from the Materials Project"}, "defect_in_r²SCAN+rVV10": {"supercell_vectors_Å": [[10.891, 0.0, 0.0], [5.446, 9.432, 0.0], [0.0, 0.0, 11.76]], "the_16_nearest_atoms_from_the_guest_by_charge_Å": {"-1, not settled": [["S", 1.91, -1.1, 1.44], ["S", -1.9, 1.1, -1.46], ["S", 0.01, 2.22, 1.49], ["S", -0.01, -2.21, -1.51], ["S", -1.93, -1.12, 1.5], ["S", 1.92, 1.12, -1.52], ["Hf", -1.79, 3.12, 0.05], ["Hf", 3.6, 0.01, -0.07], ["Hf", 1.8, 3.12, -0.01], ["Hf", 1.79, -3.12, -0.07], ["Hf", -3.6, -0.01, 0.04], ["Hf", -1.8, -3.12, -0.02], ["S", 3.63, 2.08, 1.42], ["S", 0.01, -4.19, 1.42], ["S", -3.63, -2.09, -1.45], ["S", -0.01, 4.19, -1.45]], "-2, not settled": [["S", 0.0, 2.24, 1.47], ["S", 1.94, -1.12, 1.48], ["S", -1.93, -1.12, 1.49], ["S", -1.93, 1.11, -1.5], ["S", 1.93, 1.11, -1.51], ["S", 0.0, -2.24, -1.5], ["Hf", 1.79, 3.1, -0.02], ["Hf", -3.58, -0.01, -0.01], ["Hf", -1.79, 3.1, -0.01], ["Hf", 3.58, 0.0, -0.02], ["Hf", -1.78, -3.11, 0.0], ["Hf", 1.8, -3.11, -0.01], ["S", 3.63, 2.1, 1.42], ["S", -3.64, 2.1, 1.43], ["S", -3.63, -2.1, -1.44], ["S", 0.0, -4.21, 1.43]]}}}, "notes": {"on all the methods": ["Charges from 0 to −2 were calculated, in a supercell of 54 atoms whose images lie 10.9 Å apart. There, at one mean-value k-point, away from Γ, VASP relaxed 45 defect structures with PBEsol, and then, with r²SCAN+rVV10, the best at each charge that the defect held. A relaxation stops, often at its first step in the second functional, once it is predicted to gain under 4 meV more in the first or 8 meV in the second (16 after its first step), and that gain is counted. One that runs out of steps may have up to 50 meV left. The size correction (after Kumagai and Oba) uses a static permittivity of 5 to 36 by axis. Of the structures in PBEsol, 28 began from random distortions, at charges of 0, −1 and −2. Where PBEsol left other forms near the best there, the lowest few were relaxed in r²SCAN+rVV10 too. Last, four in PBEsol began from the best structure of a nearby charge. That stage found no clearly lower state that is counted.", "Only the nearest neighbours are listed, so longer bonds may be left out.", "Every value leaves out spin–orbit coupling, which in r²SCAN+rVV10 hardly changes the host's gap.", "The host was relaxed with its symmetry kept. On a coarser k-mesh that both codes took, VASP's gap with the supercell's PAW files differs from our DFT code's in HSE06 by −0.019 eV (−1.0%), and in DD-RSH-CAM by −0.070 eV (−3.4%). The conduction-band bottom is set by our DFT code's gap, so depths below it from VASP's cells would change by as much against VASP's own.", "DD-RSH-CAM's share of exact exchange comes from the electronic permittivity in r²SCAN, and wasn't made self-consistent. Fitted to the screening in the random-phase approximation on r²SCAN's bands, its inverse range is 1.31 Å⁻¹.", "The search can still miss a lower structure. In 91 settled defects of a random sample, twelve further random starting structures at each charge that they held lowered the least energy at some Fermi level by over 0.1 eV in 11, in r²SCAN's first supercell. The median of those falls was 0.4 eV (17% of the gap), and the largest 1.9 eV. Counting unstable charges too, 27 of 424 states fell by over 0.1 eV. This record's values include no such further random structures.", "To scale any error here, 0.1 eV is 5.4% of this crystal's gap in HSE06. The tests and other runs of ours that the methods' notes cite mostly used earlier builds of the programs."], "on r²SCAN+rVV10": ["Aligned by the mean electrostatic potential, HSE06's valence-band top lies 0.30 eV below r²SCAN+rVV10's, and its conduction-band bottom 0.20 eV above r²SCAN+rVV10's, whose gap is 1.35 eV with the supercell's settings. Unless it is said below, a deep level stays put while those edges move, so its depth changes by that edge's shift.", "With r²SCAN+rVV10, VASP also relaxed the states that are stable or nearly so in a larger supercell, of 108 atoms whose images lie 13.9 Å apart, and corrected them likewise. That changed their energies by +0.06 eV at 0, −0.02 eV at −1 with the hole trapped and −0.32 eV at −2. In that cell they and the perfect crystal were last relaxed with four k-points in place of one, which by itself changed their energies by up to 0.01 eV, except that a state with a trapped or a widely spread carrier kept one, and takes that change from a state without it. One more state was run in that cell, but at a charge of −1, a carrier that was held in the first cell didn't stay localised there by our test, which can be too strict, so its energy is less sure. The results include those changes, while the structures and the relaxation that follows a capture are the first cell's. Any other charge takes the change of the nearest one that was repeated without a trapped carrier. Counting from the valence-band top, the first cell alone gave (0/−1) unsettled at 0.03 eV; (−1/−2) at 0.66 eV. Not all of that is settled. A still larger cell might move (−1/−2) and the formation energy by up to as much again, either way.", "It isn't known whether the defect can turn positive.", "At a charge of −2, it has 6 S at 2.68 Å, where Hf had 6 S at 2.54 Å. At a charge of −1, with one unpaired electron and 56% of the atoms' spin on four S, it has 6 S at 2.63 to 2.69 Å, where Hf had 6 S at 2.54 Å.", "At a charge of 0 it or the atoms near it can rearrange, but the best such structure that was found misses being stable by 0.12 eV where it comes nearest: it has 6 S at 2.48 to 2.80 Å and 1 Hf at 2.98 Å, where Hf had 6 S at 2.54 Å, and lies 0.6 Å off the site, and two S have formed a bond of 2.22 Å.", "The following capture's numbers are only for information, and aren't settled, since the energy of one of its two charges isn't. At a charge of −1 the defect can capture an electron from the conduction-band bottom, which frees 1.45 eV. The atoms then move, by 2.0 amu^½ Å in mass-weighted distance, and give 0.23 eV to phonons, so the emission peaks at 1.22 eV. Of that relaxation, 0.16 eV is the correction for the cell's size, mostly for the ions' polarisation beyond it. The motion and its forces are only those within the cell. They relax too little within the cell for the phonons' energy to be told from noise, but by a classical estimate the band is 0.26 eV wide at half its height at 300 K. As it came, that energy is 25 meV, for a Huang–Rhys factor of 9.2, which is only for information. The two states' parabolas cross 1.6 eV up, which is the classical barrier to capture without light. Any error in HSE06's gap passes into these energies.", "These further numbers aren't settled. By r²SCAN+rVV10's own states, at 0, −1 and −2, (0/−1) lies 0.09 eV inside the valence band.", "At a charge of −1 the larger supercell gave no usable energy for its lowest state, so that charge's energy and levels aren't settled. That charge may be the lowest in mid-gap, so the energy there isn't settled.", "These numbers aren't settled, and are only for information. The charges that came out stable are 0, −1 and −2. With the Fermi level at the valence-band top, the formation energy came out at 2.80 eV or less at a charge of 0 and 2.83 eV at −1. A bound isn't a run's energy, but that of the next charge with a weakly bound carrier added. Counted from the valence-band top, the runs put the level (−1/−2) at 0.40 eV. In mid-gap the formation energy came out at 1.38 eV.", "With the Fermi level less than 0.24 eV below the conduction-band bottom its energy is below zero, so it would form until it had pushed the Fermi level back.", "The chemical potentials rest on energies at 0 K in r²SCAN+rVV10, by our DFT code, of the elements, the host and any competing phases, each relaxed within its symmetry and searched for lower magnetic states in small cells. Those phases were picked from lists of known and predicted crystals by earlier calculations and learned potentials' estimates, so one may have been missed. Unmeasured cells that seem to be only the host with a little of the guest weren't counted."], "on HSE06": ["Our DFT code then relaxed the perfect cell and four of the defect's structures in HSE06, on the same lattice but without dispersion forces. The perfect cell's atoms moved by up to 0.01 Å, which gained 0.01 eV, and the defect's structures were given the same moves beforehand. The valence-band top and the gap of 1.86 eV are HSE06's by our DFT code for the crystal's own cell, whose atoms were relaxed likewise, but on a k-mesh and with its symmetry kept. That widened the gap by 0.01 eV.", "The study in r²SCAN has these doubts. At a charge of −1 the larger supercell gave no usable energy for its lowest state, so that charge's energy and levels aren't settled. That charge may be the lowest in mid-gap, so the energy there isn't settled. The hybrid started only from its structures, so a level beside a charge of −1 isn't settled here either.", "A carrier that is widely spread in r²SCAN isn't shown to be localised in the hybrid. In so small a cell such a hole's exchange with itself and the size correction tend to make its level too deep, and it may really be shallow. The levels beside a charge of 0 aren't settled.", "At each structure's end our DFT code searched for a lower electronic state, with the net spin free. The atoms were held in that search, so it can miss a state that is lower only once they have moved. For the states that count it found none more than 0.03 eV lower.", "With r²SCAN+rVV10, VASP also relaxed the states that are stable or nearly so in a larger supercell, of 108 atoms whose images lie 13.9 Å apart, and corrected them likewise. That changed their energies by +0.06 eV at 0, −0.02 eV at −1 and −0.32 eV at −2. In that cell they and the perfect crystal were last relaxed with four k-points in place of one, which by itself changed their energies by up to 0.01 eV, except that a state with a trapped or a widely spread carrier kept one, and takes that change from a state without it. One more state was run in that cell, but at a charge of −1, a carrier that was held in the first cell didn't stay localised there by our test, which can be too strict, so its energy is less sure. HSE06 wasn't run in that cell, and its energies at those charges are given the same changes. A still larger cell might move a level by up to as much again, either way. Any other charge takes the change of the nearest one that was repeated without a trapped carrier. Where its own hole is spread and not trapped, that state takes the change of the one without it.", "As the Fermi level rises through the gap, the defect's charge seems to go from 0 to −2. (0/−2) isn't settled, and came out 0.29 eV above the valence-band top and 1.57 eV below the conduction-band bottom. It takes more than one electron at once, but there the charge −1 lies 0.07 eV higher, so near that a negative U isn't shown. No positive state was found to be stable in the gap.", "Counting from the valence-band top, the study from r²SCAN+rVV10's energies, in HSE06's gap of 1.85 eV on r²SCAN's structure, has (0/−1) not settled; (−1/−2) at 0.40 eV. Not all of that study's levels are settled.", "At a charge of −2, it has 6 S at 2.68 Å, where Hf had 6 S at 2.55 Å. At a charge of 0, it has 6 S at 2.47 to 2.81 Å and 1 Hf at 2.99 Å, where Hf had 6 S at 2.55 Å, and lies 0.6 Å off the site, and 2 S atoms have moved 0.6 to 0.7 Å towards the defect's site, and two S have formed a bond of 2.21 Å.", "The defect's own relaxation in HSE06 gained 0.03 eV at 0, 0.06 eV at −1 and 0.01 eV at −2.", "The following capture's numbers are only for information, and aren't settled, since one of its two states isn't counted as stable. At a charge of 0 the defect can capture an electron from the conduction-band bottom, which frees 1.50 eV. Its luminescence isn't settled, since with the atoms held the charge of −1 didn't stay on the defect, so these numbers are only for information. The atoms then move, by 11.2 amu^½ Å in mass-weighted distance, and give 1.66 eV to phonons, which is more than that, so it gives off no light. By the forces that set off that motion, the phonons' mean energy is 4 meV, and so the Huang–Rhys factor is 469. The two states' parabolas cross 0.00 eV up, which is the classical barrier to capture without light. Any error in HSE06's gap passes into these energies. This capture is at the level (0/−1), 0.36 eV above the valence-band top and 1.50 eV below the conduction-band bottom. That isn't among the levels above, since the state at a charge of −1 misses being stable by 0.07 eV where it comes nearest. In that state, with one unpaired electron and 76% of the atoms' spin on four S, it has 6 S at 2.61 to 2.72 Å, where Hf had 6 S at 2.55 Å.", "No run was made at a positive charge, since the search stops where PBEsol shows no level of the defect's own for more holes, so such a state isn't ruled out.", "This Cd has no valence electron left to give once the defect's charge is −2, so at 0 the further holes are on the host's atoms."], "on DD-RSH-CAM": ["Our DFT code then relaxed the perfect cell and four of the defect's structures in DD-RSH-CAM, on the same lattice but without dispersion forces. The perfect cell's atoms moved by up to 0.01 Å, which gained 0.02 eV, and the defect's structures were given the same moves beforehand. The valence-band top and the gap of 2.07 eV are DD-RSH-CAM's by our DFT code for the crystal's own cell, whose atoms were relaxed likewise, but on a k-mesh and with its symmetry kept. That hardly changed the gap. DD-RSH-CAM's share of exact exchange falls from 100% at short range to 13% at long range, which is the inverse of the crystal's electronic permittivity, and is half way between at 0.4 Å. Where a band edge is made of d levels whose shell isn't full, DD-RSH-CAM's gap can be far too wide: by 1 to 3 eV in the monoxides from MnO to NiO (Liu et al., 2020, J. Phys.: Condens. Matter 32, 015502). In our tests it is 0.7 eV too wide in TiO₂, whose shell is empty, and in LiCoO₂, whose cobalt has no moment, it is 6.5 eV where HSE06 gives 4.2.", "The study in r²SCAN has these doubts. At a charge of −1 the larger supercell gave no usable energy for its lowest state, so that charge's energy and levels aren't settled. That charge may be the lowest in mid-gap, so the energy there isn't settled. The hybrid started only from its structures, so a level beside a charge of −1 isn't settled here either.", "A carrier that is widely spread in r²SCAN isn't shown to be localised in the hybrid. In so small a cell such a hole's exchange with itself and the size correction tend to make its level too deep, and it may really be shallow. The levels beside a charge of 0 aren't settled.", "At each structure's end our DFT code searched for a lower electronic state, with the net spin free. The atoms were held in that search, so it can miss a state that is lower only once they have moved. For the states that count it found none more than 0.03 eV lower.", "With r²SCAN+rVV10, VASP also relaxed the states that are stable or nearly so in a larger supercell, of 108 atoms whose images lie 13.9 Å apart, and corrected them likewise. That changed their energies by +0.06 eV at 0, −0.02 eV at −1 and −0.32 eV at −2. In that cell they and the perfect crystal were last relaxed with four k-points in place of one, which by itself changed their energies by up to 0.01 eV, except that a state with a trapped or a widely spread carrier kept one, and takes that change from a state without it. One more state was run in that cell, but at a charge of −1, a carrier that was held in the first cell didn't stay localised there by our test, which can be too strict, so its energy is less sure. DD-RSH-CAM wasn't run in that cell, and its energies at those charges are given the same changes. A still larger cell might move a level by up to as much again, either way. Any other charge takes the change of the nearest one that was repeated without a trapped carrier. Where its own hole is spread and not trapped, that state takes the change of the one without it.", "As the Fermi level rises through the gap, the defect's charge seems to go from 0 to −2. (0/−2) isn't settled, and came out 0.40 eV above the valence-band top and 1.67 eV below the conduction-band bottom. It takes more than one electron at once, but there the charge −1 lies 0.08 eV higher, so near that a negative U isn't shown. No positive state was found to be stable in the gap.", "Counting from the valence-band top, the study from r²SCAN+rVV10's energies, in HSE06's gap of 1.9 eV, has (0/−1) not settled; (−1/−2) at 0.40 eV. That puts (−1/−2) 1.45 eV below HSE06's conduction-band bottom. Not all of that study's levels are settled.", "At a charge of −2, it has 6 S at 2.69 Å, where Hf had 6 S at 2.55 Å. At a charge of 0, it has 6 S at 2.48 to 2.81 Å and 1 Hf at 2.99 Å, where Hf had 6 S at 2.55 Å, and lies 0.6 Å off the site, and 2 S atoms have moved 0.6 to 0.7 Å towards the defect's site, and two S have formed a bond of 2.20 Å.", "The defect's own relaxation in DD-RSH-CAM gained 0.02 eV at 0, 0.04 eV at −1 and 0.00 eV at −2.", "The following capture's numbers are only for information, and aren't settled, since one of its two states isn't counted as stable. At a charge of 0 the defect can capture an electron from the conduction-band bottom, which frees 1.59 eV. Its luminescence isn't settled, since with the atoms held the charge of −1 didn't stay on the defect, so these numbers are only for information. The atoms then move, by 11.4 amu^½ Å in mass-weighted distance, and give 1.64 eV to phonons, which is more than that, so it gives off no light. By the forces that set off that motion, the phonons' mean energy is 4 meV, and so the Huang–Rhys factor is 449. The two states' parabolas cross 0.00 eV up, which is the classical barrier to capture without light. Any error in DD-RSH-CAM's gap passes into these energies. This capture is at the level (0/−1), 0.47 eV above the valence-band top and 1.59 eV below the conduction-band bottom. That isn't among the levels above, since the state at a charge of −1 misses being stable by 0.08 eV where it comes nearest. In that state, with one unpaired electron and 77% of the atoms' spin on four S, it has 6 S at 2.64 to 2.70 Å, where Hf had 6 S at 2.55 Å.", "No run was made at a positive charge, since the search stops where PBEsol shows no level of the defect's own for more holes, so such a state isn't ruled out.", "This Cd has no valence electron left to give once the defect's charge is −2, so at 0 the further holes are on the host's atoms."]}, "run_times": ["HSE06 single point, with a search for lower states, in our DFT code, 2 runs (54 atoms): 207 to 633 s each on 8 vCPUs (AMD EPYC).", "HSE06 relaxation, with a search for lower states, in our DFT code, 5 runs (54 atoms): 173 to 2,275 s each on 8 vCPUs (AMD EPYC, Intel Xeon).", "HSE06 band edges of the host in our DFT code (3 atoms): 7 s on 16 vCPUs (AMD EPYC).", "HSE06 relaxation of the host's own cell in our DFT code (3 atoms): 13 s on 8 vCPUs (Intel Xeon).", "HSE06 band edges of the host in our DFT code (3 atoms): 11 s on 8 vCPUs (AMD EPYC).", "DD-RSH-CAM single point, with a search for lower states, in our DFT code, 2 runs (54 atoms): 289 to 992 s each on 8 vCPUs (AMD EPYC).", "DD-RSH-CAM relaxation, with a search for lower states, in our DFT code, 6 runs (54 atoms): 166 to 1,585 s each on 8 vCPUs (AMD EPYC, Intel Xeon).", "DD-RSH-CAM band edges of the host in our DFT code (3 atoms): 7 s on 16 vCPUs (AMD EPYC).", "DD-RSH-CAM relaxation of the host's own cell in our DFT code (3 atoms): 11 s on 8 vCPUs (AMD EPYC).", "DD-RSH-CAM band edges of the host in our DFT code (3 atoms): 16 s on 8 vCPUs (Intel Xeon).", "HSE06 single point of a reference in our DFT code, 2 runs (2 atoms): 17 to 21 s each on 8 vCPUs (AMD EPYC).", "r²SCAN+rVV10 single point, with a search for lower states, in our DFT code, 3 runs (54 atoms): 77 to 123 s each on 8 vCPUs (AMD EPYC, Intel Xeon).", "r²SCAN+rVV10 single point of a reference in our DFT code, 2 runs (2 atoms): 4 to 6 s each on 8 vCPUs (AMD EPYC).", "G₀W₀ of the host in our DFT code (3 atoms): 38 s on 16 vCPUs (Intel Xeon).", "G₀W₀ of a doped supercell in our DFT code (54 atoms): 67 s on 16 vCPUs (AMD EPYC)."]}